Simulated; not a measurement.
{"formula": "Ag6GeO4(SO4)", "space_group": "I4_1/amd", "property": "a calculation that gave no result", "of": {"calculation": "the electrons' response", "settings": {"functional": "hse06"}}, "method": {"name": "the electrons' response in HSE06, for the crystal as relaxed in r²SCAN", "program": "dft"}, "notes": ["The remaining notes are on the crystal's structure and ground state.", "r²SCAN puts Cu's and Ag's filled d levels too high, so such a compound's gap is typically 0.8 to 1.5 eV too narrow, and can close."], "structure": {"origin_choice": 2, "cell": {"a": 6.981, "c": 18.296}, "sites": [["Ag", "8e", 0, 0.25, 0.1076], ["Ag", "16f", 0.2096, 0, 0], ["Ge", "4a", 0, 0.75, 0.125], ["S", "4b", 0, 0.25, 0.375], ["O", "16h", 0, 0.0413, 0.8209], ["O", "16h", 0, 0.0758, 0.4217]], "relaxed_in": "r²SCAN", "starting_structure": "a measured one from the Crystallography Open Database"}, "ground_state": {"method": "r²SCAN", "program": "dft", "energy_above_hull_meV_per_atom": 0, "magnetic_order": "none"}, "notes_on_the_results": {"notes": ["It was stopped before it finished."]}, "run_times": {"this_calculation": ["HSE06 single point (32 atoms, 32 k-points): 2.2 min on 16 vCPUs (AMD EPYC).", "HSE06 DFPT permittivity and Born charges with their ground state, unfinished (32 atoms, 32 k-points): 5.0 h on 16 vCPUs (Intel Xeon).", "Together these used 81 vCPU-hours."]}}